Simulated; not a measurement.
{"formula": "SrCaSn(PO4)2", "space_group": "P2_1/m", "property": "relaxed structure and formation energy", "method": {"name": "r²SCAN", "program": "dft", "known_error": "On layered and molecular crystals in our tests, it missed measured formation enthalpies by 0.09 eV per atom on average, and without dispersion forces made volumes 4% too large. Its competing phases and elements may have used one too. Put on one zero, their energies agreed within 0.13 meV per atom in nine of ten, but about one magnetic run in fifty ended in another state."}, "notes": ["The values with spin–orbit coupling rest on a further run, with no atom moved. All the others leave it out.", "The hull is built from a list of measured and predicted phases of these elements, in the same method. Most of those were relaxed by a learned potential and then loosely by DFT, which in a few left the potential's cell as it was.", "A label such as P1 counts that element's sites, in the structure's order.", "The gap in r²SCAN is typically 20 to 30% too narrow, by our tests."], "values": {"formation_energy_eV_per_atom": -2.733, "energy_above_hull_meV_per_atom": 34, "cohesive_energy_eV_per_atom": 5.55, "band_gap_eV": 4.84, "gap_is_direct": false, "least_direct_gap_eV": 4.86, "density_g_per_cm3": 3.86, "volume_Å3_per_atom": 14.44, "magnetic_order": "none", "formation_energy_with_spin_orbit_eV_per_atom": -2.731, "band_gap_with_spin_orbit_eV": 4.83, "least_direct_gap_with_spin_orbit_eV": 4.85, "dimensions_of_bonding": 2, "is_polar": false, "nearest_neighbours_Å": {"P–O": 1.52, "Sn–O": 2.12, "Ca–O": 2.32, "Sr–O": 2.55}, "neighbours": {"Sr": "10 O at 2.55 to 2.94 Å", "Ca": "7 O at 2.32 to 2.75 Å", "Sn": "6 O (3 at 2.12 to 2.18 and 3 at 2.70 to 2.88 Å) [SnO₃ trigonal pyramid]", "P1 and P2": "4 O at 1.52 to 1.57 Å", "O1": "1 P at 1.53 Å, 1 Ca at 2.32 Å and 2 Sn at 2.88 Å", "O2": "1 P at 1.54 Å, 1 Sn at 2.70 Å and 2 Ca at 2.75 Å", "O3": "1 P at 1.56 Å, 1 Sn at 2.12 Å (P–O–Sn 109°) and 1 Sr at 2.60 Å", "O4": "1 P at 1.52 Å and 3 Sr (1 at 2.60 and 2 at 2.94 Å)", "O5": "1 P at 1.57 Å, 1 Sn at 2.18 Å (P–O–Sn 109°), 1 Ca at 2.49 Å and 1 Sr at 2.87 Å", "O6": "1 P at 1.53 Å, 1 Ca at 2.35 Å and 2 Sr at 2.55 and 2.82 Å"}, "shortest_distances_of_other_pairs_Å": {"Sn–P": 3.01, "Ca–P": 3.04, "Ca–Sn": 3.52, "Sr–Sn": 3.73, "Sr–Ca": 3.92}, "lowest_mixture_of_other_formulas": [{"formula": "Sr2SnO(PO4)2", "space_group": "C2/c", "share_of_atoms": 0.538, "formation_energy_eV_per_atom": -2.779, "structure_is_by_analogy": true}, {"formula": "Ca2P2O7", "space_group": "P4_1", "share_of_atoms": 0.423, "formation_energy_eV_per_atom": -3.003}, {"formula": "Sn", "share_of_atoms": 0.038}], "energy_above_that_mixture_meV_per_atom": 34}, "structure": {"cell": {"a": 6.633, "b": 5.349, "c": 11.044, "beta": 106.62}, "sites": [["Sr", "2e", 0.2204, 0.25, 0.4533], ["Ca", "2e", 0.5891, 0.25, 0.8012], ["Sn", "2e", 0.857, 0.25, 0.1258], ["P", "2e", 0.0153, 0.25, 0.7379], ["P", "2e", 0.5936, 0.25, 0.3076], ["O", "2e", 0.2466, 0.25, 0.8149], ["O", "2e", 0.4737, 0.25, 0.1661], ["O", "2e", 0.8314, 0.25, 0.3124], ["O", "2e", 0.9683, 0.25, 0.5951], ["O", "4f", 0.0966, 0.5206, 0.2195], ["O", "4f", 0.4593, 0.5163, 0.6271]], "relaxed_in": "r²SCAN", "before_relaxation": {"source": "a calculated one from the Materials Project", "space_group": "P-1", "cell": {"a": 5.718, "b": 6.926, "c": 10.37, "alpha": 108.59, "beta": 100.53, "gamma": 96.71}, "sites": [["Sr", "2i", 0.2362, 0.2113, 0.4547], ["Ca", "2i", 0.4651, 0.5782, 0.8336], ["Sn", "2i", 0.1342, 0.8363, 0.0913], ["P", "2i", 0.1432, 0.6017, 0.2966], ["P", "2i", 0.3167, 0.0263, 0.7742], ["O", "2i", 0.085, 0.9251, 0.8058], ["O", "2i", 0.097, 0.4526, 0.6638], ["O", "2i", 0.1343, 0.4836, 0.1391], ["O", "2i", 0.1932, 0.8355, 0.3109], ["O", "2i", 0.2609, 0.0191, 0.6228], ["O", "2i", 0.3619, 0.5465, 0.3825], ["O", "2i", 0.4115, 0.2533, 0.8854], ["O", "2i", 0.4777, 0.1026, 0.2021]]}}, "notes_on_the_results": {"notes": ["DFT reaches this structure both by itself and after a learned potential has taken the relaxation's first steps. No distortion of lower symmetry was looked for, except any that an order of spins or orbitals brings, so the crystal may be unstable against one.", "The crystal's relaxation began in space group P-1 with 26 atoms in the primitive cell, and ended within 0.03 Å of the higher symmetry of space group P2_1/m.", "Through its 10 O, Sr shares a face with 1 Sn, edges with 4 Sr, 3 Ca and 3 P, and corners with 2 Sr and 4 P. Through its 7 O, Ca shares edges with 3 Sr, 2 Sn and 3 P, and corners with 2 Ca, 2 Sn and 1 P. Through its 6 O, Sn shares a face with 1 Sr, edges with 2 Ca and 3 P, and corners with 2 Ca and 2 Sn (Sn–O–Sn 136°). Through its 4 O, P1 shares edges with 2 Sr, 1 Ca and 2 Sn, and corners with 1 Sr and 1 Ca. Through its 4 O, P2 shares edges with 1 Sr, 2 Ca and 1 Sn, and corners with 3 Sr.", "The strongest bonds, judged by their lengths, form layers, and the shortest contact between those is Ca–Sn at 3.52 Å.", "The formation energy is relative to fcc Sr (ferromagnetic in r²SCAN, unlike the real metal; the moments lower that metal by about 8 meV per Sr atom), fcc Ca, grey Sn, black P (measured enthalpies usually start from red P or else from white P, which lies higher) and O₂ molecules.", "No other structure of this formula was found to lie lower.", "No moments survive from a start with parallel spins.", "The band gap is indirect, from the zone-boundary point k = (0, 0.5, 0) to the zone-boundary point k = (0.5, 0.5, −0.5). The least direct gap lies at the zone-boundary point k = (0.5, 0.5, −0.5). Here k is in the reciprocal axes of the conventional cell."]}, "run_times": {"relaxation_and_ground_state": ["The learned potential PET-MAD, first guess at the structure, which DFT may not use (26 atoms): 17 s on 4 vCPUs (Intel Xeon).", "r²SCAN single point, 2 runs (26 atoms, 30 k-points, spin-polarised): 17 s each on 16 vCPUs (AMD EPYC).", "r²SCAN single point (26 atoms, 18 k-points): 15 s on 4 vCPUs (AMD EPYC).", "r²SCAN relaxation, 5 runs (26 atoms): from 9 s (18 k-points, 2 steps) to 27 s (30 k-points, 9 steps) on 16 vCPUs (AMD EPYC), summing to 99 s.", "r²SCAN single point with band energies, 2 runs (26 atoms, 30 k-points): 13 s (bands at 37 k-points) and 32 s (bands at 108 k-points) on 16 vCPUs (AMD EPYC).", "r²SCAN+SOC single point with band energies (26 atoms, 18 k-points, bands at 14 k-points): 29 s on 16 vCPUs (AMD EPYC).", "Together these used 57 vCPU-minutes."]}}